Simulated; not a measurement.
{"formula": "CuBSe2", "space_group": "C2/m", "property": "lattice thermal conductivity", "of": {"temperature_K": 300}, "method": {"name": "the phonons' Boltzmann equation with three-phonon, four-phonon and isotope scattering but none by electrons, and wave-like tunnelling between branches, on forces from r²SCAN", "program": "The DFT code, and phono3py 4.13, with our own scripts for the force constants, the four-phonon rates and the isotopes' scattering", "known_error": "In our test on six metals, against the lattice's part in published calculations that have the electrons' scattering, three came within 15% and three were about 2 to 4 times too high, and four carbides and nitrides that we checked for their high values were 4 to 9 times too high. Our first tests had four-phonon rates from the quartic constants alone. With this record's method, on r²SCAN's or r²SCAN+rVV10's forces from the DFT code, 68 crystals' conductivities near 300 K lay a median of 12% above their measured values, and missed them by a factor of 1.3 on average. Most of those have no molecular ion. With these four-phonon rates, θ-TaN's comes out at half its measured value."}, "notes": ["The crystal is taken as perfectly ordered, and any mixing of its elements on one kind of site, as in a solid solution, would usually lower the conductivity, and greatly if their masses differ widely.", "The conductivity is a mean over directions, for the perfect lattice as it is at 0 K, whether or not that survives to this temperature.", "The force constants were fitted to the forces in 178 randomly displaced supercells, without the long-range forces of Born charges, which need a gap.", "In r²SCAN the crystal has no gap, or one of under 0.1 eV. Heat that electrons carry, which is most of a good metal's, is left out, and so is their scattering of phonons. In our test, InAs, InSb and black phosphorus, whose calculated gaps are under 0.1 eV, came within 13% of their measured conductivities. Cu, TiC and θ-TaN came within 15% of the lattice's part in published calculations that have that scattering, but W was 4 times as high. Al was about 2 to 3.5 times as high as published even without it. TiN, HfN, TaC and NbC, which were checked for their high values, were 4 to 9 times as high as published lattice parts.", "The strongest bonds set the cubic forces' share, which says little of a loosely held atom.", "The carriers' medians are weighted by the heat that each mode carries, and that of the free path needn't be the product of the other two. These medians follow whichever modes still carry the heat, so more scattering can raise them.", "The carriers' speed along a direction is only its part that way, and the figures that name no direction are of the mean.", "Branches are counted from the lowest at each wavevector.", "The phonons' mesh has 1,350 wavevectors, and a listed mode's share of the heat is that of all its equivalent wavevectors together. The modes nearest Γ also stand for the longer waves that the mesh misses, so their shares, and those of the lowest frequencies, depend on the mesh. The four-phonon rates are sampled at random, so the lifetime and share of a mode that is scattered mostly that way can be far off.", "Tunnelling between branches is in the conductivity, and is left out of the shares of the heat and of the medians.", "The heat capacity and the diffusivity too are the vibrations' alone.", "The supercells' electrons are smeared by 0.2 eV, which weakens any anomaly that comes from the Fermi surface.", "Wavevectors q are in the reciprocal axes of the conventional cell.", "The remaining notes are on the crystal's structure and ground state.", "r²SCAN puts Cu's and Ag's filled d levels too high, so such a compound's gap is typically 0.6 to 1.1 eV too narrow, and can close."], "structure": {"cell": {"a": 10.091, "b": 7.264, "c": 4.068, "beta": 95.25}, "sites": [["Cu", "4e", 0.25, 0.25, 0], ["B", "4i", 0.0398, 0, 0.3288], ["Se", "4g", 0, 0.2218, 0], ["Se", "4i", 0.2452, 0, 0.3774]], "relaxed_in": "r²SCAN", "starting_structure": "a calculated one from the Alexandria database"}, "values": {"conductivity_W_per_m_K": 2.0, "conductivity_by_axis_W_per_m_K": {"a": 2.2, "b": 1.4, "c": 2.4}, "principal_conductivities_W_per_m_K": [1.4, 1.7, 2.8], "isotopically_pure_conductivity_W_per_m_K": 2.1, "conductivity_in_100_nm_grains_W_per_m_K": 1.6, "conductivity_by_axis_within_one_100_nm_grain_W_per_m_K": {"a": 1.8, "b": 1.1, "c": 2.0}, "frequency_below_which_heat_is_carried_in_100_nm_grains_cm-1": {"50%": 68, "90%": 165}, "percent_of_heat_by_the_lowest_three_branches_in_100_nm_grains": 45, "lattice_thermal_diffusivity_mm2_per_s": 1.0, "isochoric_heat_capacity_MJ_per_m3_K": 1.89, "heat_carriers": {"median_free_path_nm": 6.8, "median_speed_km_per_s": 1.9, "median_lifetime_ps": 3.7, "percent_of_heat_capacity_that_carries_half_the_heat": 3.4}, "heat_carriers_along_the_best_direction": {"median_speed_km_per_s": 1.5, "median_lifetime_ps": 3.2, "percent_of_heat_capacity_that_carries_half_the_heat": 3.1}, "heat_carriers_along_the_worst_direction": {"median_speed_km_per_s": 1.2, "median_lifetime_ps": 4.5, "percent_of_heat_capacity_that_carries_half_the_heat": 1.3}, "frequency_below_which_heat_is_carried_cm-1": {"50%": 57, "90%": 154}, "percent_of_heat_by_frequency_cm-1": {"0 to 50": 46, "50 to 100": 28, "100 to 150": 16, "150 to 200": 4, "200 to 250": 1, "250 to 300": 0, "300 to 350": 0, "350 to 400": 0, "400 to 450": 0, "450 to 500": 2, "over 500": 4}, "percent_of_heat_by_branch": {"1": 15, "2": 22, "3": 17, "4": 10, "5": 6, "6": 4, "7 to 24": 26}, "modes_that_carry_the_most_heat": [{"branch": 2, "at": "q = (0, 0, 1/15)", "equivalent_wavevectors": 2, "frequency_cm-1": 13, "speed_km_per_s": 2.3, "lifetime_ps": 130, "percent_of_heat": 2.6}, {"branch": 2, "at": "q = (1/5, 0, 0)", "equivalent_wavevectors": 2, "frequency_cm-1": 16, "speed_km_per_s": 2.3, "lifetime_ps": 90, "percent_of_heat": 2.4}, {"branch": 3, "at": "q = (0, 1/9, 0)", "equivalent_wavevectors": 2, "frequency_cm-1": 16, "speed_km_per_s": 3.1, "lifetime_ps": 50, "percent_of_heat": 1.7}, {"branch": 3, "at": "q = (0, 0, 1/15)", "equivalent_wavevectors": 2, "frequency_cm-1": 20, "speed_km_per_s": 3.7, "lifetime_ps": 32, "percent_of_heat": 1.7}, {"branch": 1, "at": "q = (0, 1/9, 1/15)", "equivalent_wavevectors": 4, "frequency_cm-1": 14, "speed_km_per_s": 1.9, "lifetime_ps": 73, "percent_of_heat": 1.7}, {"branch": 2, "at": "q = (0, 1/9, 1/15)", "equivalent_wavevectors": 4, "frequency_cm-1": 17, "speed_km_per_s": 2.2, "lifetime_ps": 47, "percent_of_heat": 1.5}, {"branch": 1, "at": "q = (1/5, 1/9, 0)", "equivalent_wavevectors": 4, "frequency_cm-1": 17, "speed_km_per_s": 2.0, "lifetime_ps": 42, "percent_of_heat": 1.4}, {"branch": 2, "at": "q = (1/5, 1/9, 0)", "equivalent_wavevectors": 4, "frequency_cm-1": 18, "speed_km_per_s": 2.2, "lifetime_ps": 24, "percent_of_heat": 0.9}], "heat_capacity_weighted_anharmonic_linewidth_percent_of_frequency": 2.7, "cubic_forces_at_classical_thermal_displacements_percent_of_harmonic": 19, "four_phonon_percent_of_heat_carrying_phonons_scattering": 27, "tunnelling_percent_of_conductivity": 7}, "ground_state": {"method": "r²SCAN", "program": "dft", "energy_above_hull_meV_per_atom": 99, "magnetic_order": "none"}, "notes_on_the_results": {"notes": ["The isotopes' scattering is by Tamura's formula, with each atom's density of modes from our own sum over 41,666 wavevectors, in place of phono3py's widths.", "The four-phonon rates are our own sum of the golden rule. Beside the quartic constants, their amplitude has the cubic ones in second order, which cancel much of the quartic term where stiff bonds swing.", "Resonances, which the three-phonon rates already count, are subtracted from the four-phonon ones, and a rate that then falls below zero is set to zero.", "The direction of the lowest principal value lies along b.", "The conductivity would be 44% higher without four-phonon scattering, and 1% lower in the relaxation-time approximation.", "Our own correction for the longest sound waves, which phono3py's mesh samples poorly, gives 8% of the conductivity.", "The grains' walls are taken to scatter every phonon. The conductivity in grains includes 0.13 W/(m K) of tunnelling, which was calculated again with the walls' scattering added to the modes' widths. The values by axis within one grain include tunnelling.", "Tunnelling isn't calculated again for the mean values without four-phonon scattering and with one isotope of each element, but is held at 0.13 W/(m K).", "By the fitted force constants, the lowest optical mode at Γ is 43 cm⁻¹, with 90% of its kinetic energy on Cu; and the lowest mode of the waves that double the cell, at the zone-boundary point q = (1, 0, 0), is 30 cm⁻¹, with 92% of its kinetic energy on Cu. Under 40 cm⁻¹ the fit can be off by tens of cm⁻¹, and can hide a weak instability. A mode can be low because its atoms are heavy, so these shares needn't show which atom is held most loosely.", "A separate calculation of its harmonic spectrum, by frozen waves, found no imaginary mode at its own wavevectors.", "The remaining notes are on the crystal's structure and ground state.", "Another structure of this formula, one from the Materials Project in space group I-42d, lies 57 meV per atom below the crystal."]}, "run_times": {"this_property": ["Drawing of randomly displaced supercells: 2 s on 4 vCPUs (AMD EPYC).", "r²SCAN single point, 182 runs: from 12 s (32 atoms, 24 k-points) to 56 s (40 atoms, 72 k-points) on 16 vCPUs (AMD EPYC), summing to 66 min.", "phono3py and our own script, phonon Boltzmann transport with three-phonon scattering and randomly sampled four-phonon processes, after a fit of force constants to given forces (8 atoms, 1,350 three-phonon q-points): 14 min on 16 vCPUs (AMD EPYC).", "Together these used 21 vCPU-hours."]}}